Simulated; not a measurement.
{"formula": "ErMn6Sn6", "space_group": "P6/mmm", "property": "orbital make-up of the electronic states", "method": {"name": "r²SCAN, with Löwdin's projections of the states", "program": "our DFT code", "known_error": "In our tests on 61 crystals, our DFT code and VASP agreed within 0.05 eV on a centre and 1 point on a share nine times in ten, but another choice of orbitals often changes a share by 10 to 60% of itself, and typically moves a centre by 0.1 eV, or by 0.3 for an early metal's d and 0.7 for a metal's p."}, "notes": ["Our DFT code projects the states on free atoms' orbitals, made orthogonal by Löwdin's method, and our own script averages over energy, so counts and shares are approximate.", "A shell's centre is the mean energy of the middle 80% of its filled states, over all its element's atoms, and its marks are the means around their 10% and 90% points. Its count includes its share of the bonds, so a formally empty shell has one too.", "Energies are from the Fermi level, and states are counted down to −12 eV, or −17 for Er 5d, Sn 5s and Sn 5p. A shell may have gaps between its marks, so its centre is a mean and needn't be a level. Weight in a distant band can pull a mark far out, and the centre too.", "Densities of states are of both spins, and are converged to about 5%, except beside narrow peaks and in dips. Those at the Fermi level are averaged over about 0.1 eV, so beside a steep edge they take in its tail.", "The rest of the states lies in shells that aren't named, such as most elements' outer s, or in no orbital, as between the atoms. Most metals' empty p shells aren't projected on, so their neighbours' counts and shares take in part of that weight.", "The d shell of Er is wide enough to take in part of the neighbours' states, so its weight in the filled states and at the Fermi level can be too high.", "These states are calculated without spin–orbit coupling, which would split Sn 5p.", "The remaining notes are on the crystal's structure and ground state.", "Er is calculated as trivalent, with its 4f electrons held in the core, so their moment and levels are left out. Its PAW file is pslibrary's, regenerated with an added f projector that was set by agreement with VASP.", "The ground state's values with spin–orbit coupling are our DFT code's without it, plus the changes that VASP finds in r²SCAN, since our DFT code can't add it with our PAW files that hold 4f electrons in the core.", "r²SCAN can give a metal moments that are too large, or that the real one lacks, and can choose the wrong order.", "r²SCAN's large moments on Mn made several metals' volumes over 5% too large in our tests."], "caution": "The crystal's structure or ground state is in some doubt; see the notes after the results.", "structure": {"cell": {"a": 5.632, "c": 9.073}, "sites": [["Er", "1a", 0, 0, 0], ["Mn", "6i", 0.5, 0, 0.2468], ["Sn", "2c", "1/3", "2/3", 0], ["Sn", "2d", "1/3", "2/3", 0.5], ["Sn", "2e", 0, 0, 0.3376]], "relaxed_in": "r²SCAN", "starting_structure": "a calculated one from the Materials Project"}, "values": {"filled_shells": {"Er 5d": {"electrons_per_atom": 2.4, "centre_eV": -2.62, "lower_mark_eV": -7.5, "upper_mark_eV": -0.4}, "Mn 3d": {"electrons_per_atom": 5.7, "centre_eV": -2.77, "lower_mark_eV": -4.2, "upper_mark_eV": -0.8}, "Sn 5s": {"electrons_per_atom": 1.5, "centre_eV": -7.71, "lower_mark_eV": -10.1, "upper_mark_eV": -3.0}, "Sn 5p": {"electrons_per_atom": 3.0, "centre_eV": -3.27, "lower_mark_eV": -7.0, "upper_mark_eV": -0.8}}, "states_at_the_fermi_level_per_eV_per_atom": 0.52, "mean_states_per_eV_per_atom_in_ranges_from_the_fermi_level": {"−1.5 to 0 eV": 0.6, "−0.3 to 0 eV": 0.68, "0 to 0.3 eV": 0.57, "0 to 1.5 eV": 0.6}, "shares_at_the_fermi_level_percent": {"Mn 3d": 59, "Sn 5p": 23, "Er 5d": 8, "Sn 5s": 2, "the rest": 8}, "states_at_the_fermi_level_per_eV_per_atom_of_its_element": {"Er 5d": 0.55, "Mn 3d": 0.66, "Sn 5s": 0.024, "Sn 5p": 0.26}}, "ground_state": {"method": "r²SCAN", "program": "our DFT code", "energy_above_hull_meV_per_atom": 1, "magnetic_order_without_4f_moments": "antiferromagnetic"}, "notes_on_the_results": {"notes": ["Within 1.5 eV of the Fermi level the density of states, per eV and atom and averaged over about 0.1 eV, is highest (0.80) at the upper end of that range. Within 1.5 eV of the Fermi level it is lowest (0.48) at +0.70 eV.", "The remaining notes are on the crystal's structure and ground state.", "In its magnetic order, a distortion strains the crystal by up to 0.5% and shifts atoms by up to 0.03 Å, which is averaged out in the structure that is given."]}, "run_times": {"this_property": ["Our DFT code, r²SCAN single point with density of states (26 atoms, 196 k-points, 1,152-point k-mesh for the density of states, spin-polarised): 9.3 min on 16 vCPUs (AMD EPYC)."]}}